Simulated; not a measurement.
{"formula": "Mg6Ni2In", "space_group": "Immm", "property": "relaxed structure and formation energy", "method": {"name": "r²SCAN", "program": "dft", "known_error": "On alloys and other crystals with few anions or none in our tests, it missed measured formation enthalpies by 0.05 eV per atom and volumes by 1.5% on average. Its competing phases and elements may have used any of our builds. Put on one zero, their energies agreed within 0.13 meV per atom in nine of ten, but about one magnetic run in fifty ended in another state."}, "notes": ["A learned potential took the relaxation's first steps, and DFT finished it. No distortion of lower symmetry was looked for, except any that an order of spins or orbitals brings, so the crystal may be unstable against one.", "The hull is built from a list of measured and predicted phases of these elements, in the same method. Most of those were relaxed by a learned potential and then loosely by DFT, which in a few left the potential's cell as it was.", "In our tests the cohesive energies of 22 transition metals missed by 0.4 eV per atom on average, and a compound carries its elements' errors in proportion.", "The states at the Fermi level are averaged over about 0.1 eV.", "A label such as Mg1 counts that element's sites, in the structure's order.", "The formation energy is relative to hcp Mg, ferromagnetic fcc Ni and tetragonal In.", "Our list of phases has no other structure of this formula, so none was compared."], "structure": {"cell": {"a": 8.22, "b": 8.811, "c": 9.441}, "sites": [["Mg", "8l", 0, 0.1882, 0.1674], ["Mg", "8m", 0.2898, 0, 0.2496], ["Mg", "8n", 0.3131, 0.2882, 0], ["Ni", "4e", 0.1685, 0, 0], ["Ni", "4i", 0, 0, 0.3787], ["In", "2b", 0, 0.5, 0.5], ["In", "2d", 0.5, 0, 0.5]], "relaxed_in": "r²SCAN", "before_relaxation": {"source": "a calculated one from the Alexandria database", "space_group": "Immm", "cell": {"a": 8.333, "b": 8.745, "c": 9.635}, "sites": [["Mg", "8l", 0, 0.1856, 0.1639], ["Mg", "8m", 0.29, 0, 0.2496], ["Mg", "8n", 0.3125, 0.2909, 0], ["Ni", "4e", 0.176, 0, 0], ["Ni", "4i", 0, 0, 0.3769], ["In", "2b", 0, 0.5, 0.5], ["In", "2d", 0.5, 0, 0.5]]}}, "values": {"formation_energy_eV_per_atom": -0.109, "energy_above_hull_meV_per_atom": 20, "cohesive_energy_eV_per_atom": 2.55, "band_gap_eV": 0.0, "states_at_fermi_level_per_eV_per_atom": 0.42, "unenhanced_sommerfeld_coefficient_mJ_per_K2_per_mol_of_atoms": 0.99, "density_g_per_cm3": 3.67, "volume_Å3_per_atom": 18.99, "magnetic_order": "none", "dimensions_of_bonding": 3, "is_polar": false, "nearest_neighbours_Å": {"Ni–Ni": 2.29, "Mg–Ni": 2.56, "Ni–In": 2.72, "Mg–In": 2.92}, "neighbours": {"Mg1": "3 Ni (1 at 2.59 and 2 at 2.68 Å), 8 Mg at 3.00 to 3.34 Å and 1 In at 3.17 Å", "Mg2": "2 Ni at 2.56 and 2.68 Å, 2 In at 2.92 and 2.93 Å and 9 Mg at 3.00 to 3.47 Å", "Mg3": "3 Ni (2 at 2.67 and 1 at 2.80 Å), 2 In at 2.97 and 3.18 Å and 9 Mg at 3.07 to 3.50 Å", "Ni1": "8 Mg (2 at 2.56, 4 at 2.68 and 2 at 2.80 Å), 1 In at 2.72 Å and 1 Ni at 2.77 Å", "Ni2": "1 Ni at 2.29 Å and 8 Mg (2 at 2.59, 4 at 2.67 and 2 at 2.68 Å)", "In1": "2 Ni at 2.72 Å and 8 Mg (4 at 2.92 and 4 at 2.97 Å)", "In2": "12 Mg (4 at 2.93, 4 at 3.17 and 4 at 3.18 Å) [icosahedron]"}, "lowest_mixture_of_other_formulas": [{"formula": "Mg4NiIn", "space_group": "Immm", "share_of_atoms": 0.667, "formation_energy_eV_per_atom": -0.132, "structure_is_from": "Alexandria"}, {"formula": "Mg2Ni", "space_group": "P6_222", "share_of_atoms": 0.333, "formation_energy_eV_per_atom": -0.123, "structure_is_from": "the Materials Project"}], "energy_above_that_mixture_meV_per_atom": 20}, "notes_on_the_results": {"notes": ["The relaxed crystal is itself among the listed phases, one from Alexandria.", "No lower state came from starting with parallel or opposed spins."]}, "run_times": {"relaxation_and_ground_state": ["The learned potential PET-OMat, first guess at the structure, which DFT may not use (18 atoms): 6 s on 4 vCPUs (AMD EPYC).", "r²SCAN single point, 3 runs (18 atoms): from 17 s (96 k-points, light settings) to 24 s (3×3×3 k-mesh, spin-polarised) on 4 vCPUs (AMD EPYC), summing to 61 s.", "r²SCAN single point, 9 runs: from 11 s (18 atoms, 108 k-points, spin-polarised, light settings) to 29 s (36 atoms, 48 k-points, spin-polarised, light settings) on 16 vCPUs (AMD EPYC), summing to 2.6 min.", "r²SCAN relaxation, 2 runs (18 atoms): 15 s (5×5×5 k-mesh, 6 steps) and 21 s (256 k-points, 4 steps) on 16 vCPUs (AMD EPYC).", "r²SCAN single point with band energies (18 atoms, 5×5×5 k-mesh, bands at 153 k-points): 18 s on 16 vCPUs (AMD EPYC).", "Together these used 60 vCPU-minutes."]}}